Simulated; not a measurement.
{"fragment": "OCCH2CO", "formula": "C3H2O2", "face": "Ir(100)", "about": "Part of a network of reactions for the thermal atomic layer deposition of Ir on itself. The slab was cut from the crystal at rev-vdW-DF2's lattice (a = 3.859 Å), and is 7.7 Å thick, with its lowest 60% of atoms held. In rev-vdW-DF2 its surface energy is 22% above that of the lowest face that was tried, (111). In rev-vdW-DF2's tests of this slab with Cl, CO and an adatom, a finer k-mesh than the energies' moved an energy of adsorption by up to 0.009 eV (0.5%), a wider cell (where the site was the same) by 0.02 eV (0.9%), and more held layers by 0.06 eV (3.3%), where the percentages are of those energies' mean size. This face is as it was cut. A real clean Ir(100) takes on a denser, nearly hexagonal top layer, which many adsorbates undo, and which wasn't calculated.", "method": "Plane-wave PAW DFT. rev-vdW-DF2 made the structures and vibrations, from starts that learned potentials proposed, and r²SCAN+rVV10, optB88-vdW and RPBE are single points on those structures. optB88-vdW is close kin to rev-vdW-DF2, so their agreement shows little, and RPBE has no dispersion, so it binds large fragments too weakly. A star marks what is adsorbed. Each fragment is alone in its cell on a clean face, where a film that grows is crowded and rough. Energies are electronic, with no zero-point energy unless they say so. The slab is Ir80, with its lowest 48 atoms held, in a cell of 1.19 nm² by 25 Å, with a dipole correction. Its k-mesh is 2×2 shifted for structures and 3×3 shifted for energies, which are extrapolated from a Gaussian smearing of 0.2 eV. Each energy had a search for lower electronic states. rev-vdW-DF2's also tested for a magnet, and the other methods have spin only where it found one. Free molecules and solids were relaxed in rev-vdW-DF2 too, in cells and meshes of their own, and each method has one cutoff for them and the slab. Atoms count as bonded within 1.22 times the sum of their covalent radii plus 0.1 Å, and hollows of different stacking aren't told apart. Wavenumbers are with the slab held still, so by the reduced mass the stretch of a bond to one of its atoms is too low, by up to about half where that atom is much the lighter.", "search": "The learned potential PET-MAD relaxed 112 starts, which were made by docking it at random sites. It then tried 96 changes to the lowest. Another learned potential relaxed 144 more starts. DFT relaxed 4 of the proposed structures.", "known_errors": ["Against 9 binding energies of H, O and small molecules on Ru, Rh and Ir, derived from measurements, the mean absolute error was 0.33 eV (29% of the mean size) in rev-vdW-DF2, 0.49 (43%) in r²SCAN+rVV10, 0.33 (29%) in optB88-vdW and 0.29 (25%) in RPBE. In rev-vdW-DF2, all of them were too strong. RPBE's error is mostly that of NH₃ and two alkanes, which it binds too weakly or not at all. In rev-vdW-DF2, 7 differences between them of over 0.2 eV (0.61 on average) were 25% off, and 100% had the right sign. So rev-vdW-DF2 missed our pass mark (0.2 eV and 25%, with differences under 50% off and 85% right in sign). Trends between faces are barely tested. No measured case had a halogen, a precursor or a large ligand, or was on Mo or a compound.", "A random 75 early fragments were searched again, about three times as hard and from another seed. In rev-vdW-DF2 that found a state over 0.1 eV lower (3% of a mean formation energy) in 6 of them, by at most 0.8 eV. The larger ones among them had had about 50 to 65 starts on PET-MAD, where later ones have 112."], "first_starts_that_became_something_else_on_PET-MAD": {"CH2CO* + CO*": 5}, "formation_energy_eV": {"reaction": "2 H2O(g) + 3 CH4(g) → OCCH2CO* + 7 H2(g)", "rev-vdW-DF2": 3.09, "r²SCAN+rVV10": 3.38, "optB88-vdW": 3.01, "RPBE": 4.65, "range": "1.64 eV, 46% of their mean size (0.37 eV without RPBE)", "signs": "agree"}, "in_rev-vdW-DF2": {"bonded": "O to 1 Ir (×2); C to 1 Ir (×2)", "bonds_to_the_slab_Å": {"O1–Ir(s)": [2.16], "C2–Ir(s)": [1.98], "C6–Ir(s)": [1.98], "O7–Ir(s)": [2.16]}, "own_bonds_Å": {"O1–C2": 1.26, "C2–C3": 1.52, "C3–H4": 1.1, "C3–H5": 1.1, "C3–C6": 1.52, "C6–O7": 1.26}, "bader_charge_e": -0.55, "bader_charges_e": {"O1": -1.04, "C2": 0.68, "C3": 0.02, "H4": 0.07, "H5": 0.07, "C6": 0.68, "O7": -1.04}, "work_function_eV": {"clean": 5.81, "with_it": 5.34}, "d_band_centre_of_the_bonded_atoms_when_clean_eV": -2.02, "largest_move_of_a_slab_atom_Å": 0.11, "wavenumbers_cm-1": "94 148 158 218 317 355 364 419 529 551 632 841 982 1006 1122 1194 1367 1386 1420 2934 2992", "poses_and_their_eV_above_it_on_the_structures_mesh": [["O to 1 Ir (×2); C to 1 Ir (×2)", 0.0], ["C to 1 Ir (×2); O to 1 Ir", 0.05], ["O to 2 Ir; C to 2 Ir; C to 1 Ir; O to 1 Ir", 0.2], ["C to 1 Ir; C to 2 Ir; O to 2 Ir", 0.3]], "structure_Å": "O1 0.00 0.00 2.08; C2 0.24 1.22 1.84; C3 1.13 2.01 2.78; H4 1.72 1.32 3.42; H5 0.55 2.69 3.42; C6 2.03 2.80 1.84; O7 2.27 4.01 2.08; Ir(s) -0.25 -0.79 0.08; Ir(s) -0.25 2.01 0.09; Ir(s) 2.52 2.00 0.09; Ir(s) 2.52 4.80 0.08"}, "run_times": ["a search for a fragment's poses with the learned potential PET-MAD (87 atoms): 1,222 s on 16 vCPUs (Intel Xeon).", "relaxations with a learned potential, and not DFT (87 atoms): 33 s on one shared H100.", "rev-vdW-DF2 relaxation of a slab, 5 runs (80 to 87 atoms): 58 to 431 s each on 16 vCPUs (AMD EPYC, Intel Xeon).", "rev-vdW-DF2 single point on a slab, with a search for lower electronic states, 4 runs (80 to 87 atoms): 29 to 937 s each on 16 vCPUs (AMD EPYC, Intel Xeon).", "r²SCAN+rVV10 single point on a slab, with a search for lower electronic states, 2 runs (80 to 87 atoms): 193 to 245 s each on 16 vCPUs (AMD EPYC).", "optB88-vdW single point on a slab, with a search for lower electronic states, 2 runs (80 to 87 atoms): 49 to 98 s each on 16 vCPUs (AMD EPYC, Intel Xeon).", "RPBE single point on a slab, with a search for lower electronic states, 2 runs (80 to 87 atoms): 56 to 104 s each on 16 vCPUs (AMD EPYC, Intel Xeon).", "rev-vdW-DF2 force constants of an adsorbate by finite differences in the DFT code, 2 runs (87 atoms): 416 to 661 s each on 16 vCPUs (AMD EPYC)."]}